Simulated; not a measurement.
{"formula": "K4Au2SbAs", "space_group": "Amm2", "property": "effective masses", "method": {"name": "r²SCAN+rVV10 without spin–orbit coupling or phonons, as the bare bands' conductivity masses, averaged over each edge's carriers at 300 K", "program": "The DFT code and BoltzTraP2 26.3.1", "known_error": "In our tests against HSE06 with spin–orbit coupling, r²SCAN's mean masses were 8% off for the electrons of 12 semiconductors and 13% off for the holes of nine, which were mostly too light."}, "notes": ["A carrier's mass is the harmonic mean over directions.", "The distance to the next band is the least at one k-point, among the states within 0.1 eV of the edge.", "Spin–orbit coupling on its heavy atoms can change the masses markedly.", "Coordinates of k are in the reciprocal axes of the conventional cell.", "The remaining notes are on the crystal's structure and ground state.", "The gap in r²SCAN+rVV10 is typically 20 to 30% too narrow, by our tests.", "With spin–orbit coupling a gap in r²SCAN+rVV10 is usually too narrow, so it needn't be nearer the real one than the gap without."], "structure": {"cell": {"a": 6.347, "b": 10.125, "c": 7.686}, "sites": [["K", "4d", 0, 0.1658, 0], ["K", "4e", 0.5, 0.1763, 0.3188], ["Au", "4c", 0.2638, 0, 0.6749], ["Sb", "2a", 0, 0, 0.4071], ["As", "2b", 0.5, 0, 0.9358]], "relaxed_in": "r²SCAN+rVV10", "starting_structure": "a calculated one from the Open Quantum Materials Database"}, "values": {"electron_mass_mₑ": 0.34, "electron_masses_by_direction_mₑ": {"along a": 0.16, "along b": 0.67, "along c": 0.8}, "electron_density_of_states_mass_mₑ": 0.43, "effective_density_of_conduction_states_at_300_K_per_cm3": 7e+18, "conduction_bottom_at": "Γ", "distance_to_the_next_conduction_band_eV": 0.47, "hole_mass_mₑ": 2.0, "hole_masses_by_direction_mₑ": {"along c": 1.6, "along a": 1.6, "along b": 3.7}, "hole_density_of_states_mass_mₑ": 2.1, "effective_density_of_valence_states_at_300_K_per_cm3": 7.7e+19, "valence_top_at": "zone-boundary point k = (0, 1, 0)", "distance_to_the_next_valence_band_eV": 0.6}, "ground_state": {"method": "r²SCAN+rVV10", "program": "dft", "energy_above_hull_meV_per_atom": 3, "magnetic_order": "none"}, "run_times": {"this_property": ["r²SCAN+rVV10 single point with band energies (8 atoms, 36 k-points, bands at 48 k-points): 26 s on 4 vCPUs (Intel Xeon).", "r²SCAN+rVV10 single point with band energies, 5 runs (8 atoms, 36 k-points): from 9 s (bands at 249 k-points) to 31 s (bands at 320 k-points) on 16 vCPUs, summing to 1.7 min.", "BoltzTraP2, band interpolation and Boltzmann transport (8 atoms, 4 bands, 797 irreducible k-points): 27 s on 4 vCPUs (AMD EPYC).", "Together these used 31 vCPU-minutes."]}}